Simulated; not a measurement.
{"film": "amorphous InGaZnO₄ of low density (4.75 g/cm³)", "defect": "an oxygen vacancy", "method": "Plane-wave PAW DFT in VASP 6.6.1, with the potentials In_d, Ga_d_GW, Zn, O and H, at 450 eV, in a periodic amorphous cell of about 72 metal atoms, made self-consistent at the one k-point (¼, ¼, ¼). Each run begins with a rough one in PBEsol, which in a charged cell gives a BRMIX warning, as it starts from neutral atoms. Every run is a single point at a structure that r²SCAN relaxed in our DFT code, in a cell that a learned potential had quenched. A defect's structure is a minimum from a search about one site. It needn't be the lowest there, nor its charge the stable one. The cell has one defect for about 100 O, and a uniform background cancels any charge. Its O are matched to the perfect film's by the least movement, which also names any vacant site, and a distance from the defect is from the nearest of that site and its H. r²SCAN and LAK are meta-GGAs, and HSE06 is a screened hybrid. A shift is a core electron's binding energy, as XPS sees it, less its element's mean in the perfect cell. An initial-state shift has no hole, and is that of the depth of r²SCAN's 1s level, for the metals too. A shift with the hole comes from the cost in total energy of taking an electron from one atom's O 1s, In 3d, Ga 2p or Zn 2p shell and out of the cell, while the valence electrons relax, without spin, and the atoms and the other core electrons are held. That cost less the 1s level's depth is set against its mean over eight O, or two atoms of that metal, drawn at random from the perfect cell, and the difference is added to the initial-state shift. A defect's cell is aligned with the perfect one on the levels of the half of the atoms that lie furthest from the defect. The atoms described are any hydroxyl's O, the nearest metal to any H on metal and, where electrons are trapped, the nearby metal or pair of metals whose spheres gain most s electrons in r²SCAN. Beside an H, those must also match the metals that hold the electrons in our DFT code. If that leaves no O or no metal, the most changed one is added, which is that within 4 Å whose 1s level the defect moves most, up or down. In, Ga and Zn count as bonded to O within 2.65, 2.35 and 2.5 Å, and to H within 2.45, 2.2 and 2.25, and H to O within 1.3.", "film's_making": "The film is modelled by 8 cubic, periodic and stoichiometric cells of 168 atoms, with no surface and no hydrogen of their own. A learned potential cooled each from a melt, at 10 K/ps from 1,900 to 700 K, in a swollen box that it then released, which left it less dense, with wider voids. r²SCAN relaxed the cells to zero pressure, though a cube keeps a shear stress of about 1 GPa, and aged them: it put a vacancy (neutral, and +2) or a proton at each O, or a hydride beside each metal atom, relaxed, undid that and relaxed again, and kept any form that was over 0.04 eV lower with no O–O or metal–metal bond. A wider search can still find lower ones. A sputtered or ALD film isn't made so, and its structure may differ.", "known_errors": "An initial-state shift can have the wrong sign beside a defect: in our first 450 or so defects, r²SCAN's hole added 0.4 to 1.0 eV at a hydroxyl, and took 0.3 to 1.0 eV from a metal with trapped electrons, 0.2 ± 0.1 from a hydride's metal and 0.1 ± 0.2 from an O beside a vacancy. Beside a charged defect that was alone, with no free carriers, the shifts would be roughly 0.2 eV higher for each positive charge and lower for each negative one, which can be 100% of them, and that isn't added. The few drawn atoms leave the zero of the shifts with a hole unsure by about 0.04 eV, or 8% of a shift of 0.5 eV. In five defects' cells, a cutoff of 600 eV or four k-points moved r²SCAN's shifts by at most 0.01 eV, or 2% of their mean size. Between gases, such shifts were within about 5% of those of PySCF with all electrons, though each metal had only two or three gases. No larger cell was tried, and no second code has repeated a film.", "lab_check": "Against hydroxyls' measured O 1s shifts in eight crystalline hydroxides and oxyhydroxides, r²SCAN's were 14% (0.16 eV) off on average, mostly too small, which passes our bar of 25%. LAK's and HSE06's were 12% off. In amorphous InGaZnO₄, ZnGa₂O₄ and ZnAl₂O₄, seven separations of O 1s from a metal's line, less the same in that metal's own oxide, were 92% (0.23 eV) off in r²SCAN, which misses that bar, though the sources themselves scatter by 0.1 to 0.3 eV. The shifts of metal–metal bonds in GaSe and InSe had the right sign and were 33% too small, but are too few for a test. No shift at a vacancy or a hydride was checked.", "series": "XPS shifts: oxygen vacancies in amorphous InGaZnO₄ of low density (4.75 g/cm³)", "cell": {"name": "cell 3, site 92, from a later search", "atoms_with_no_defect": "In24 Ga24 Zn24 O96", "side_Å": 13.65, "film's_density_g/cm³": 4.75}, "charge": "+2", "metals_about_the_vacant_site_in_the_perfect_film": "In2Ga", "atoms_within_4_Å_of_the_defect_or_described_below,_by_their_numbers_in_this_cell,_xyz_in_Å": "the vacant site: 0.00 0.00 0.00; O 124: 1.17 0.70 1.19; Ga 32: 1.66 1.12 -0.56; In 23: -0.10 -0.53 2.25; O 157: -1.96 -1.03 1.39; O 84: 0.62 2.58 -1.07; O 166: 1.98 0.37 -2.19; In 5: -2.86 -1.16 -0.67; In 22: 0.58 -0.85 -3.03; O 123: -1.50 -1.34 -2.54; O 97: 0.09 -2.68 2.04; O 121: -3.11 0.70 -1.59; O 125: 3.41 1.44 0.06; O 77: -2.18 -3.15 -0.48; O 117: -0.42 0.92 -3.80; In 18: 2.73 2.11 1.96; Zn 63: -2.28 0.33 -3.23", "about_this_form": ["The perfect film here is a lower form of the cell, to which the search for this defect led, though the drawn atoms are the first form's.", "The film doesn't go back once this defect is undone, so its changes include a lasting rearrangement."], "atoms": [{"line": "O 1s of atom 124", "is": "the most changed O within 4 Å", "neighbours_(and_how_many_O_each_metal_has)": "Ga at 1.87 Å (4 O), In at 2.07 Å (5 O), In at 2.24 Å (6 O)", "from_the_defect_Å": 1.81, "in_the_perfect_film": "In at 2.06 Å (5 O), In at 2.09 Å (5 O), In at 2.13 Å (6 O)", "moved_from_there_Å": 1.69, "initial-state_shift_in_r²SCAN_eV": 0.44, "of_which_the_change_from_the_perfect_film_eV": 0.8, "shift_with_the_hole_eV": {"r²SCAN": 0.37, "LAK": 0.4, "HSE06": 0.42}}, {"line": "In 3d of atom 23", "is": "the most changed metal within 4 Å", "neighbours": "O at 2.07, 2.10, 2.17, 2.17 and 2.41 Å; nearest metal Zn at 3.06 Å", "from_the_defect_Å": 2.32, "in_the_perfect_film": "O at 2.09, 2.12, 2.13, 2.13 and 2.22 Å; nearest metal Ga at 3.04 Å", "moved_from_there_Å": 0.71, "initial-state_shift_in_r²SCAN_eV": 0.54, "of_which_the_change_from_the_perfect_film_eV": 0.73, "shift_with_the_hole_eV": {"r²SCAN": 0.46, "LAK": 0.47, "HSE06": 0.49}}], "other_atoms_within_4_Å": {"columns": "the atom (and its neighbours), its distance from the defect in Å, its initial-state shift in r²SCAN, and the change in that from the perfect film, in eV", "rows": ["Ga 32 (4 O) 2.08 0.31 0.24", "O 157 (In3Zn) 2.61 0.17 0.30", "O 84 (Ga2Zn) 2.86 0.16 0.13", "O 166 (InGaZn) 2.98 0.35 0.38", "In 5 (6 O) 3.16 -0.03 -0.13", "In 22 (5 O) 3.20 -0.14 0.01", "O 123 (In3Zn) 3.23 -0.33 0.04", "O 97 (In2Ga) 3.37 -0.20 0.36", "O 121 (In2Zn) 3.56 -0.22 0.04", "O 125 (InGa2) 3.70 0.17 -0.48", "O 77 (In2Ga) 3.86 -0.23 0.03", "O 117 (In2Zn2) 3.93 0.31 0.22", "In 18 (6 O, was 5 O) 3.97 0.49 0.33", "Zn 63 (4 O) 3.97 -0.17 0.05"]}, "initial-state_shifts_in_r²SCAN_of_the_cell's_95_O": {"mean_change_from_the_perfect_film_of_the_10_within_4_Å_eV": 0.18, "greatest_eV": {"here": 0.97, "at_the_same_sites_in_the_perfect_film": 0.84}, "number_over_+0.8_eV": {"here": 2, "at_the_same_sites_in_the_perfect_film": 2}}, "rough_addition_to_the_shifts_beside_the_defect_if_it_were_alone,_with_no_background_or_free_carriers,_as_a_point_charge_in_the_film's_calculated_static_permittivity_eV": 0.61, "mean_seconds_for_one_hole_on_16_vCPUs,_with_the_last_two_starting_from_r²SCAN's_orbitals": {"the start in PBEsol": 470, "r²SCAN": 698, "LAK": 695, "HSE06": 3082}, "run_times": ["r²SCAN ground state, with core levels and field gradients, in VASP, 2 runs (167 to 168 atoms): 666 to 782 s each on 16 vCPUs (AMD EPYC).", "single points with a core hole in r²SCAN, then LAK, then HSE06, in VASP, 2 runs (167 atoms): 3,920 to 5,971 s each on 16 vCPUs (AMD EPYC).", "LAK ground state, with core levels and field gradients, in VASP (167 atoms): 1,172 s on 16 vCPUs (AMD EPYC).", "HSE06 ground state, with core levels and field gradients, in VASP (167 atoms): 2,130 s on 16 vCPUs (Intel Xeon)."]}